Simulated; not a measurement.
{"formula": "Fe6Ge2Si", "space_group": "P-62m", "property": "relaxed structure and formation energy", "method": {"name": "r²SCAN", "program": "dft", "known_error": "On magnetic metals in our tests, it missed measured formation enthalpies by 0.08 eV per atom and volumes by 2% on average. Its competing phases and elements may have used one too. Put on one zero, their energies agreed within 0.13 meV per atom in nine of ten, but about one magnetic run in fifty ended in another state."}, "notes": ["A learned potential took the relaxation's first steps, and DFT finished it. No distortion of lower symmetry was looked for, except any that an order of spins or orbitals brings, so the crystal may be unstable against one.", "The hull is built from a list of measured and predicted phases of these elements, in the same method. Most of those were relaxed by a learned potential and then loosely by DFT, which in a few left the potential's cell as it was.", "In our tests the cohesive energies of 22 transition metals missed by 0.4 eV per atom on average, and a compound carries its elements' errors in proportion.", "The states at the Fermi level are averaged over about 0.1 eV.", "A label such as Fe1 counts that element's sites, in the structure's order.", "Our list of phases has no other structure of this formula, so none was compared.", "r²SCAN puts the magnetic metals Cr, Fe and Co too low in energy beside many of their compounds, so one that has been made can seem unstable, most of all where that element is among its competing phases. In our tests, the formation energies of CoSb, Co₂P, Zr₂Co, HfCo₂, FeGe, FeSi and Cr₃Si lay about 0.1 to 0.2 eV per atom above measured ones, but those of Pt's alloys with Cr or Fe (CrPt₃, FePt, FePt₃ and Fe₃Pt) lay about as far below.", "r²SCAN can give a metal moments that are too large, or that the real one lacks, and can choose the wrong order."], "values": {"formation_energy_eV_per_atom": -0.077, "energy_above_hull_meV_per_atom": 53, "cohesive_energy_eV_per_atom": 4.57, "band_gap_eV": 0.0, "states_at_fermi_level_per_eV_per_atom": 0.33, "unenhanced_sommerfeld_coefficient_mJ_per_K2_per_mol_of_atoms": 0.77, "density_g_per_cm3": 7.72, "volume_Å3_per_atom": 12.15, "magnetic_order": "ferromagnetic", "kind_of_order_is_decided_in_this_method": true, "net_moment_μB_per_formula_unit": 13.16, "dimensions_of_bonding": 3, "is_polar": false, "nearest_neighbours_Å": {"Fe–Si": 2.27, "Fe–Ge": 2.41}, "neighbours": {"Fe1": "2 Si at 2.27 Å, 2 Ge at 2.41 Å and 8 Fe (4 at 2.67, 2 at 2.74 and 2 at 2.93 Å)", "Fe2": "1 Si at 2.48 Å, 4 Ge at 2.51 Å and 8 Fe (4 at 2.67, 2 at 2.74 and 2 at 3.04 Å)", "Ge": "9 Fe (3 at 2.41 and 6 at 2.51 Å)", "Si": "9 Fe (6 at 2.27 and 3 at 2.48 Å)"}, "shortest_distances_of_other_pairs_Å": {"Ge–Ge": 3.04, "Si–Si": 3.04}, "lowest_mixture_of_other_formulas": [{"formula": "Fe3Ge", "space_group": "Pm-3m", "share_of_atoms": 0.444, "formation_energy_eV_per_atom": -0.075, "structure_is_from": "the Materials Project"}, {"formula": "Fe3Si", "space_group": "Pm-3n", "share_of_atoms": 0.444, "formation_energy_eV_per_atom": -0.217, "structure_is_from": "our own calculations"}, {"formula": "Ge", "share_of_atoms": 0.111}], "energy_above_that_mixture_meV_per_atom": 53}, "structure": {"cell": {"a": 6.446, "c": 3.04}, "sites": [["Fe", "3f", 0.262, 0, 0], ["Fe", "3g", 0.6151, 0, 0.5], ["Ge", "2c", "1/3", "2/3", 0], ["Si", "1b", 0, 0, 0.5]], "relaxed_in": "r²SCAN", "before_relaxation": {"source": "a calculated one from the Open Quantum Materials Database", "space_group": "P-62m", "cell": {"a": 6.514, "c": 2.988}, "sites": [["Fe", "3f", 0.2678, 0, 0], ["Fe", "3g", 0.6184, 0, 0.5], ["Ge", "2c", "1/3", "2/3", 0], ["Si", "1b", 0, 0, 0.5]]}}, "notes_on_the_results": {"notes": ["The formation energy is relative to ferromagnetic bcc Fe, diamond Ge and diamond Si.", "The Fe₃Si in the mixture lies 15 meV per atom below a measured form, which is in space group Fm-3m (COD 9015475).", "The relaxed crystal is itself among the listed phases, one from OQMD."]}, "run_times": {"relaxation_and_ground_state": ["The learned potential PET-OMat, first guess at the structure, which DFT may not use (9 atoms): 8 s on 4 vCPUs (Intel Xeon).", "r²SCAN single point, 13 runs (9 atoms): from 8 s (468 k-points, light settings) to 79 s (1,024 k-points, spin-polarised) on 4 vCPUs, summing to 6.5 min.", "r²SCAN single point, 6 runs (spin-polarised): from 10 s (18 atoms, 234 k-points, light settings) to 19 s (18 atoms, 324 k-points, light settings) on 16 vCPUs, summing to 83 s.", "r²SCAN relaxation (9 atoms, 432 k-points, spin-polarised, 6 steps): 14 s on 16 vCPUs (AMD EPYC).", "r²SCAN relaxation, 3 runs (9 atoms, spin-polarised): from 79 s (432 k-points, 7 steps) to 2.1 min (1,024 k-points, 5 steps) on 4 vCPUs, summing to 5.3 min.", "r²SCAN relaxation (18 atoms, 180 k-points, spin-polarised, 8 steps): 6 s on one H100 GPU.", "r²SCAN single point (9 atoms, 432 k-points, spin-polarised, light settings): 57 s on 4 vCPUs (Intel Xeon 6975P-C).", "r²SCAN single point with band energies (9 atoms, 1,024 k-points, bands at 176 k-points, spin-polarised): 36 s on 4 vCPUs (AMD EPYC 9R45).", "Together these used 80 vCPU-minutes and 6 s of an H100."]}}